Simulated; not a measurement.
{"formula": "MnSb4S7", "space_group": "C2/m", "property": "altermagnetism and spin splitting", "method": {"name": "r²SCAN+rVV10", "program": "dft", "known_error": "Its classing of a given order agreed with a second analysis for all 137 antiferromagnets in our tests, so it is as sure as the calculated order and structure."}, "notes": ["These values belong to the calculated collinear order, which may well not be the real one, and another order would have others.", "The values leave out spin–orbit coupling.", "The remaining notes are on the crystal's structure and ground state.", "A non-collinear magnetic order, of which none was calculated, may be lower.", "Without a U, the gap in r²SCAN+rVV10 of a compound with moments on an open d shell can be several times too narrow.", "With spin–orbit coupling a gap in r²SCAN+rVV10 is usually too narrow, so it needn't be nearer the real one than the gap without.", "r²SCAN+rVV10 can choose the wrong magnetic order, or give one to a crystal that really has none."], "values": {"is_altermagnet": false, "largest_spin_moment_within_a_sphere_μB": 4.26}, "structure": {"cell": {"a": 12.664, "b": 3.867, "c": 11.954, "beta": 104.56}, "sites": [["Mn", "2a", 0, 0, 0], ["Sb", "4i", 0.1232, 0, 0.4339], ["Sb", "4i", 0.3255, 0, 0.1546], ["S", "2d", 0, 0.5, 0.5], ["S", "4i", 0.0314, 0, 0.8047], ["S", "4i", 0.2545, 0, 0.6334], ["S", "4i", 0.3513, 0, 0.9545]], "relaxed_in": "r²SCAN+rVV10", "starting_structure": "a calculated one, made by putting other elements into a structure from the Materials Project or the Crystallography Open Database and relaxing it with the learned potential PET-OMat"}, "ground_state": {"method": "r²SCAN+rVV10", "program": "dft", "energy_above_hull_meV_per_atom": 21, "magnetic_order": "antiferromagnetic"}, "notes_on_the_results": {"notes": ["In the calculated order, spins are opposed in all of the Mn–Mn pairs at 3.87 Å. The real crystal's pattern can be another.", "It isn't an altermagnet, since a translation takes one spin's atoms to the other's, which makes the two spins' bands the same at every k-point. None of the orders that were searched is one."]}}